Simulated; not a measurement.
{"material": "amorphous Ga₉Ge₇Te₈₄", "nominal_atomic_percent": {"Ga": 9.0, "Ge": 7.0, "Te": 84.0}, "how_its_cells_were_made": "A learned potential (a NEP) cooled 6 melts of about 100 atoms (starting temperature 1200 K) at 0.7 K/ps, under 0.3 GPa, and another, PET-MAD, annealed them. VASP, in r²SCAN+rVV10 without spin, then relaxed each glass's atoms and volume at 0 K. The melts were cooled under a load, which was chosen to bring six trial glasses near their measured densities. So fast a quench leaves more disorder than a real glass has, and the composition may really crystallise or unmix.", "cell": "Number 6 of 6. One cell's values scatter about the glass's.", "atoms_in_the_cell": {"Ga": 8, "Ge": 7, "Te": 82}, "structure": {"method": "A learned potential's quench, last relaxed in r²SCAN+rVV10 by our DFT code.", "cubic_cell_side_angstrom": 15.092, "positions_angstrom": {"Ga": [[9.6, 3.1, 0.98], [8.67, 9.75, 1.87], [9.29, 9.74, 6.26], [10.63, 2.42, 4.63], [0.97, 2.09, 10.87], [7.13, 13.48, 9.38], [3.26, 13.07, 9.95], [14.47, 5.41, 12.21]], "Ge": [[9.81, 10.71, 9.92], [14.53, 2.17, 4.08], [3.01, 7.38, 11.11], [12.77, 11.49, 7.41], [8.49, 0.94, 7.14], [6.19, 0.24, 13.54], [2.48, 3.22, 1.66]], "Te": [[11.47, 8.01, 13.54], [4.37, 13.09, 2.53], [5.54, 12.15, 11.1], [7.39, 9.78, 4.32], [0.73, 8.52, 14.49], [3.25, 6.79, 3.29], [3.68, 10.41, 2.55], [6.77, 7.0, 0.69], [8.4, 3.19, 5.84], [12.55, 2.27, 6.42], [14.98, 3.3, 1.6], [9.17, 10.15, 12.39], [11.7, 10.3, 3.79], [9.38, 0.46, 0.78], [0.35, 9.44, 2.06], [6.24, 5.52, 9.19], [12.26, 9.94, 9.44], [6.67, 7.08, 4.69], [0.12, 12.79, 14.15], [8.74, 0.45, 13.06], [9.93, 7.41, 1.26], [0.52, 6.84, 3.65], [6.76, 0.95, 9.08], [10.91, 0.48, 7.96], [5.78, 5.8, 13.3], [10.51, 12.1, 6.21], [14.18, 13.72, 7.78], [6.73, 9.76, 0.13], [1.14, 13.87, 1.54], [10.58, 4.03, 13.86], [7.35, 0.21, 4.66], [3.78, 13.79, 7.43], [2.53, 10.65, 14.05], [4.32, 8.36, 13.17], [10.27, 15.04, 3.82], [8.52, 3.49, 12.12], [12.75, 8.17, 2.27], [14.62, 7.82, 7.72], [8.99, 5.78, 3.64], [1.64, 0.61, 4.34], [14.3, 12.4, 2.96], [5.28, 12.91, 13.81], [3.49, 2.64, 3.99], [8.16, 6.33, 11.71], [1.0, 2.56, 8.34], [12.59, 4.29, 10.73], [3.13, 1.3, 0.06], [7.34, 4.07, 2.04], [13.21, 14.64, 4.32], [2.3, 6.66, 7.45], [3.39, 5.54, 0.84], [7.13, 12.94, 3.12], [12.85, 14.37, 14.74], [9.97, 5.9, 7.9], [9.64, 13.3, 9.95], [0.42, 7.71, 11.36], [6.02, 11.79, 7.68], [11.46, 3.92, 2.69], [1.46, 3.9, 12.74], [1.83, 11.89, 6.37], [13.43, 6.17, 14.59], [4.64, 4.76, 6.93], [4.0, 4.91, 10.81], [0.79, 4.52, 5.44], [14.37, 9.93, 5.88], [10.95, 6.82, 10.36], [13.53, 1.48, 11.21], [4.78, 1.44, 11.67], [3.45, 9.95, 5.3], [5.81, 1.18, 0.87], [13.17, 10.35, 13.89], [2.42, 14.99, 11.66], [7.9, 9.53, 8.52], [13.49, 5.27, 6.73], [1.42, 11.24, 10.21], [14.08, 1.65, 14.04], [10.42, 11.62, 1.72], [3.63, 8.64, 8.93], [3.67, 2.25, 7.84], [14.65, 13.23, 10.49], [10.85, 7.68, 5.94], [11.01, 12.13, 13.2]]}}, "density": {"method": "The volume that VASP's r²SCAN+rVV10 gave after the learned potential's quench.", "known_error": "It was about 4% under the measured density in 32 chalcogenide glasses and films.", "g_per_cm3": 5.57}, "thermal_conductivity": {"method": "Calculated by the harmonic theory of Allen and Feldman, in r²SCAN+rVV10 without spin, by our plane-wave PAW DFT code. That relaxed the cell's atoms again at its volume, to 0.003 eV/Å, and found its force constants by perturbation theory, at 420 eV and Γ. They were interpolated to 4×4×4 wavevectors. The long-ranged forces of the Born charges are left out in this cell, where the filled and empty levels at that k-point, which may be a defect's, lie within 0.5 eV, and the levels there are smeared by 0.05 eV. A mode's diffusivity sums its couplings to the others by the heat flux, and we gave that sum's delta function a Gaussian's standard deviation of 0.28 meV, which is four spacings of the lower half of the modes. The modes have Bose–Einstein statistics, and the structure is frozen at every temperature. Anharmonicity, the long free paths of sound waves, any electrons' heat and a film's interfaces are left out.", "known_error": "It usually reads low, and it failed its check on changes. For about 35 chalcogenide glasses and films at room temperature, it gave a median of about 0.75 of the measured value, and 0.6 to 1.15 for eight in ten. Most bulk selenides read about 0.7, as did Ge₂Sb₂Te₅, the best-measured film, while one laboratory's films and two Te-rich glasses mostly read high. It followed the changes among bulk Ge–Ga–Se glasses, but among like tellurides it did worse than assuming none. Other temperatures are unchecked, and many such glasses soften or crystallise below 600 K.", "at_300_k_w_per_m_k": 0.14, "along_x_y_and_z_at_300_k_w_per_m_k": [0.143, 0.136, 0.141], "by_temperature_w_per_m_k": {"100 K": 0.133, "150 K": 0.137, "200 K": 0.139, "250 K": 0.14, "300 K": 0.14, "400 K": 0.14, "500 K": 0.141, "600 K": 0.141}}, "run_times": ["r²SCAN+rVV10 relaxation, perturbation theory and Allen–Feldman sums in our DFT code (97 atoms): 4,409 s on 16 vCPUs (AMD EPYC)."]}